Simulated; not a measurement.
{"step": "RhO(CH2CHCH2)* → RhO* + CH2CHCH2*", "face": "Rh(111)", "about": "Part of a network of reactions for the thermal atomic layer deposition of Rh on itself. The slab was cut from the crystal at rev-vdW-DF2's lattice (a = 3.811 Å), and is 6.6 Å thick, with its lowest 50% of atoms held. In rev-vdW-DF2's tests of this slab with Cl, CO and an adatom, a finer k-mesh than the energies' moved an energy of adsorption by up to 0.01 eV (0.6%), a wider cell (where the site was the same) by 0.04 eV (2.1%), and more held layers by 0.06 eV (3.0%), where the percentages are of those energies' mean size. The clean slab has no moment in rev-vdW-DF2, but r²SCAN+rVV10 has a magnetic state that is 3 meV an atom lower, which isn't used.", "method": "Plane-wave PAW DFT in our DFT code. rev-vdW-DF2 made the structures and vibrations, from starts that learned potentials proposed, and r²SCAN+rVV10, optB88-vdW and RPBE are single points on those structures. optB88-vdW is close kin to rev-vdW-DF2, so their agreement shows little, and RPBE has no dispersion, so it binds large fragments too weakly. A star marks what is adsorbed. Each fragment is alone in its cell on a clean face, where a film that grows is crowded and rough. Energies are electronic, with no zero-point energy unless they say so. The slab is Rh64, with its lowest 32 atoms held, in a cell of 1.01 nm² by 25 Å, with a dipole correction. Its k-mesh is 2×2 shifted for structures and 3×3 shifted for energies, which are extrapolated from a Gaussian smearing of 0.2 eV. Each energy had a search for lower electronic states. rev-vdW-DF2's also tested for a magnet, and the other methods have spin only where it found one. Wavenumbers are with the slab held still, so by the reduced mass the stretch of a bond to one of its atoms is too low, by up to about half where that atom is much the lighter. Reactants and products are each at their lowest found, and apart, from runs that aren't among those timed here. Atoms count as bonded within 1.22 times the sum of their covalent radii plus 0.1 Å, and hollows of different stacking aren't told apart.", "search": "The learned potential PET-MAD began 32 scans, and refined the lowest, which it also tried at 24 other places. Another learned potential climbed from 32 copies of the lowest tops. DFT tried 4 of the lowest paths, and a lower one may exist. Moves between sites and conformers are taken to be faster than the step. One calculator jumped between all these structures, which is the likely cause of any warning on its trajectory's energy.", "known_errors": ["Against 15 barriers of small molecules on Ru, Rh, Ir and NiAl, derived from measurements (three are those of functionals that match molecular beams, one of them RPBE), the mean absolute error was 0.41 eV (46% of the mean size) in rev-vdW-DF2, 0.50 (55%) in r²SCAN+rVV10, 0.35 (39%) in optB88-vdW and 0.16 (18%) in RPBE. On average rev-vdW-DF2 put the 7 from the gas 0.56 eV (77%) too low, the 5 splittings on the surface 0.29 eV (31%) too low and the 3 recombinations 0.28 eV (22%) too high. In rev-vdW-DF2, 29 differences between them of over 0.2 eV (0.87 on average) were 58% off, and 86% had the right sign. So rev-vdW-DF2 missed our pass mark (0.2 eV and 25%, with differences under 50% off and 85% right in sign). RPBE met it. Trends between faces are barely tested. No measured case had a halogen, a precursor or a large ligand, or was on Mo or a silicide.", "In all 26 whole reactions that were checked against tabulated enthalpies (of metal halides, carbonyls and RuO₄), all four methods put the way from the gaseous precursor to the film too far uphill, by a mean 1.6 to 1.9 eV a molecule (47% to 57% of the mean size). Their spread doesn't show this error, and how it's shared among the steps is unknown.", "A random 162 steps were searched again on PET-MAD alone, about three times as hard and from another seed. In rev-vdW-DF2 its top was over 0.1 eV lower (about 14% of a typical barrier) in 24, and that much higher in 11. Only 10 of the lower ones were converged saddles that lead to the products, and those were at most 0.5 eV lower.", "As a test of the program alone, VASP made r²SCAN+rVV10 single points on the same structures for 1099 steps of smaller fragments without spin. Its barriers differed from our DFT code's by a mean 0.004 eV (0.6% of their mean size), and by at most 0.03."], "outcome": "The top is a saddle that was converged on DFT's forces, with a negative curvature along its mode. DFT relaxations from its two sides gave the structures before and after it. Those could stop at 0.05 eV/Å, so either may be a shelf and no true minimum.", "top_above_the_reactants_eV": {"rev-vdW-DF2": 0.66, "r²SCAN+rVV10": 0.68, "optB88-vdW": 0.67, "RPBE": 1.0, "range": "0.34 eV, 45% of their mean size (0.02 eV without RPBE)"}, "reaction_energy_eV": {"rev-vdW-DF2": 0.39, "r²SCAN+rVV10": 0.37, "optB88-vdW": 0.41, "RPBE": 0.7, "range": "0.33 eV, 71% of their mean size (0.04 eV without RPBE)", "signs": "agree"}, "rates": {"about": "By transition-state theory, at kT/h over the highest in free energy of the top and the two sides, with no tunnelling, diffusion or count of equivalent paths. Where two fragments meet, a constant is per site, and is to be multiplied by both coverages. The adsorbate's atoms vibrate harmonically on a rigid slab, with imaginary modes and those under 50 cm⁻¹ raised to that, which understates the entropy of what is loosely bound.", "°C": [200, 300, 400], "forward": {"rev-vdW-DF2_zero_point_change_to_the_top_eV": -0.07, "rev-vdW-DF2_prefactor_over_the_top_at_300_°C_per_s": "2.3e+12", "log10_rate_constant_per_s": {"rev-vdW-DF2": [6.0, 7.1, 7.9], "r²SCAN+rVV10": [5.8, 7.0, 7.8], "optB88-vdW": [6.0, 7.1, 7.9], "RPBE": [2.5, 4.2, 5.4], "range": [3.5, 2.9, 2.5], "range_without_RPBE": [0.2, 0.1, 0.1]}}, "backward": {"rev-vdW-DF2_zero_point_change_to_the_top_eV": -0.04, "rev-vdW-DF2_prefactor_over_the_top_at_300_°C_per_s": "3.3e+12", "log10_rate_constant_per_s": {"rev-vdW-DF2": [10.0, 10.5, 10.8], "r²SCAN+rVV10": [9.6, 10.2, 10.5], "optB88-vdW": [10.3, 10.7, 11.0], "RPBE": [9.8, 10.3, 10.6], "range": [0.7, 0.5, 0.5], "range_without_RPBE": [0.7, 0.5, 0.5]}}}, "in_rev-vdW-DF2": {"apart": {"RhO(CH2CHCH2)*": "Rh to 3 Rh; O to 2 Rh", "RhO*": "Rh to 3 Rh; O to 2 Rh", "CH2CHCH2*": "C to 1 Rh (×3)"}, "along_the_path": {"before": {"eV_against_the_top_on_the_structures_mesh": -0.41, "parting_Rh1–C2_Å": 2.25, "bonded": "Rh to 3 Rh; C to 1 Rh (×3); O to 2 Rh"}, "top": {"eV_against_the_top_on_the_structures_mesh": 0.0, "parting_Rh1–C2_Å": 2.95, "bonded": "Rh to 3 Rh; C to 1 Rh (×3); O to 1 Rh"}, "after": {"eV_against_the_top_on_the_structures_mesh": -0.2, "parting_Rh1–C2_Å": 4.09, "bonded": "Rh to 3 Rh; C to 1 Rh (×3); O to 1 Rh"}}, "at_the_top": {"bonds_to_the_slab_Å": {"Rh1–Rh(s)": [2.45, 2.63, 2.74], "C2–Rh(s)": [2.1], "C5–Rh(s)": [2.3], "C7–Rh(s)": [2.14], "O10–Rh(s)": [1.94]}, "own_bonds_Å": {"C2–C5": 1.46, "C5–C7": 1.42, "Rh1–O10": 1.88}, "bader_charge_e": -0.52, "bader_charges_e": {"Rh1": 0.35, "C2": -0.09, "C5": -0.07, "C7": -0.09, "O10": -0.74}, "work_function_eV": {"clean": 5.43, "with_it": 4.72}, "d_band_centre_of_the_bonded_atoms_when_clean_eV": -1.77, "largest_move_of_a_slab_atom_Å": 0.2, "wavenumbers_cm-1": "111i 73 78 104 114 125 181 314 384 408 414 472 544 617 724 873 896 916 935 994 1143 1187 1300 1360 1438 2517 2977 2996 3015 3088", "structure_Å": "Rh1 0.00 0.00 2.02; C2 2.06 2.10 2.17; H3 2.94 1.67 2.67; H4 1.13 1.61 2.57; C5 1.94 3.56 2.21; H6 2.88 4.10 2.41; C7 0.73 4.28 2.31; H8 0.76 5.31 2.67; H9 -0.19 3.73 2.55; O10 -0.54 -1.80 1.87; Rh(s) 1.21 -0.45 -0.06; Rh(s) -0.29 1.86 0.03; Rh(s) -1.66 -0.41 0.01; Rh(s) 2.44 1.89 0.12; Rh(s) 1.09 4.24 0.19; Rh(s) -0.25 -2.72 0.19"}}, "run_times": ["a search for a fragment's poses with the learned potential PET-MAD (74 atoms): 271 s on 16 vCPUs (AMD EPYC).", "a search for a step's saddles with the learned potential PET-MAD (74 atoms): 1,385 s on 16 vCPUs (AMD EPYC).", "rev-vdW-DF2 search for a saddle and its ends in our DFT code, with the learned potential PET-MAD choosing the steps, 2 runs (74 atoms): 383 to 644 s each on 16 vCPUs (AMD EPYC).", "rev-vdW-DF2 relaxation of a slab in our DFT code (64 atoms): 27 s on 16 vCPUs (AMD EPYC).", "rev-vdW-DF2 single point on a slab in our DFT code, with a search for lower electronic states, 3 runs (64 to 74 atoms): 18 to 393 s each on 16 vCPUs (AMD EPYC).", "r²SCAN+rVV10 single point on a slab in our DFT code, with a search for lower electronic states, 2 runs (64 to 74 atoms): 101 to 185 s each on 16 vCPUs (AMD EPYC).", "optB88-vdW single point on a slab in our DFT code, with a search for lower electronic states, 2 runs (64 to 74 atoms): 40 to 56 s each on 16 vCPUs (AMD EPYC).", "RPBE single point on a slab in our DFT code, with a search for lower electronic states, 2 runs (64 to 74 atoms): 29 to 38 s each on 16 vCPUs (AMD EPYC).", "searches for saddles and their ends with a learned potential, and not DFT (74 atoms): 17 s on one shared H100.", "rev-vdW-DF2 force constants of an adsorbate by finite differences in our DFT code, 2 runs (74 atoms): 383 to 432 s each on 16 vCPUs (AMD EPYC)."]}